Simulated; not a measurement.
{"formula": "KMnHP3O10", "space_group": "C2/c", "property": "lattice thermal conductivity", "of": {"temperature_K": 300}, "method": {"name": "harmonic phonons by finite displacements in r²SCAN+U", "program": "Our DFT code for the forces and phonopy 4.13 for the interpolation, with our own scripts for the force constants and sums", "known_error": "In our tests of r²SCAN, 11 of 136 crystals with a measured structure had an imaginary mode, and in 7 crystals whose lowest mode was at 20i to 73i cm⁻¹, VASP's lay within 9 cm⁻¹ of it."}, "notes": ["The remaining notes are on the crystal's structure and ground state.", "In our tests on oxides, the gap in r²SCAN with a U missed measured ones by 0.5 eV on average, and was about as often too wide as too narrow.", "r²SCAN+U can choose the wrong magnetic order, or give one to a crystal that really has none."], "caution": "Some of these results are doubtful; see the notes after them.", "values": {"conductivity_W_per_m_K": null}, "structure": {"cell": {"a": 12.197, "b": 8.177, "c": 9.253, "beta": 109.55}, "sites": [["K", "4e", 0, 0.0503, 0.25], ["Mn", "4c", 0.25, 0.25, 0], ["H", "4d", 0.25, 0.25, 0.5], ["P", "4e", 0, 0.6289, 0.25], ["P", "8f", 0.2078, 0.431, 0.294], ["O", "8f", 0.0654, 0.278, 0.8911], ["O", "8f", 0.0842, 0.4908, 0.6999], ["O", "8f", 0.18, 0.2859, 0.3788], ["O", "8f", 0.2161, 0.0599, 0.1], ["O", "8f", 0.2367, 0.1127, 0.8242]], "relaxed_in": "r²SCAN+U (U = 1.7 eV on Mn)", "starting_structure": "a calculated one from the Materials Project"}, "ground_state": {"method": "r²SCAN+U", "program": "our DFT code", "energy_above_hull_meV_per_atom": 0, "magnetic_order": "antiferromagnetic"}, "notes_on_the_results": {"notes": ["No conductivity was calculated, since the Boltzmann equation needs every phonon to be real.", "There are imaginary modes at 6 of the 6 wavevectors that were calculated. The lowest calculated mode is 411i cm⁻¹ at Γ. It has 53% of its kinetic energy on H, 28% on P and 14% on O. H moves furthest. So the crystal would distort at 0 K, unless zero-point motion prevents it. Heat can make such a structure stable, which harmonic phonons can't show."]}, "run_times": {"this_property": ["Our DFT code, r²SCAN+U single point, 229 runs (spin-polarised): from 33 s (64 atoms, 32 k-points) to 4.2 min (128 atoms, 16 k-points) on 16 vCPUs, summing to 6.1 h.", "Our DFT code, PBEsol+U single point, 4 runs (64 atoms, spin-polarised): from 14 s (12 k-points) to 38 s (64 k-points) on 16 vCPUs (AMD EPYC), summing to 96 s.", "Our DFT code, PBEsol+U search for the lowest filling of the orbitals (64 atoms, 4 k-points, spin-polarised, light settings): 34 s on 4 vCPUs (AMD EPYC).", "Our DFT code, PBEsol+U relaxation (64 atoms, 24 k-points, spin-polarised, 7 steps): 40 s on 16 vCPUs (AMD EPYC).", "Our DFT code, PBEsol+U single point with band energies, 3 runs (64 atoms, 48 k-points, spin-polarised): from 56 s (bands at 29 k-points) to 96 s (bands at 71 k-points) on 16 vCPUs (AMD EPYC), summing to 3.9 min.", "Our DFT code, PBEsol+U DFPT permittivity and Born charges with their ground state (64 atoms, 24 k-points, further k-points of its own for the field's response, spin-polarised): 3.4 min on 16 vCPUs (AMD EPYC).", "phonopy, phonon spectrum and thermal properties from given force constants (32 atoms): 10 s on 4 vCPUs (AMD EPYC).", "phonopy, phonon density of states from given force constants (32 atoms): 5 s on 4 vCPUs (AMD EPYC).", "Together these used 100 vCPU-hours."]}}